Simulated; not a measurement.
{"property": "XPS core-level shifts at a defect", "host": "bulk 2H-MoS₂", "formula": "MoS2", "space_group": "P6_3/mmc", "defect": "a vacancy of Mo next to a vacancy of S", "symbol": "v_Mo–v_S(0)", "charge": 0, "series": ["Core-level shifts of the host's atoms around native defects in bulk 2H-MoS₂"], "method": "Every value is calculated by DFT, and not measured, in the plane-wave PAW program VASP 6.6.1. The cell has 120 sites, on the measured lattice (Physical Review B 65, 0921051, 2002), with one mean-value k-point, a cutoff of 320 eV and the PAW files Mo_sv and S_GW. The start is the lowest state of this charge in an earlier search of many sites, shapes and spins, in r²SCAN and HSE06. Its relaxation is in the meta-GGA r²SCAN, as a closed shell. That state's bonds, charges and core levels are used to choose at most three atoms, within 5.5 Å of the defect. On that structure, r²SCAN, the screened hybrid HSE06 and the GGA PBEsol give each one's binding energy as the difference of two total energies (ΔSCF), without and with a whole core hole. Its electron leaves the cell, the valence electrons relax, and the atoms and the other core electrons are held. The hole has no spin, and there is no spin–orbit coupling. Such an energy holds a constant of the PAW file, so only its shift is given, from a reference in the same supercell. Our own code aligns each cell with the perfect one by its far atoms' core levels, and takes out the potential of a charged defect's images, as Kumagai and Oba's point charges (Phys. Rev. B 89, 195205) in the crystal's calculated static permittivity. Bader charges are from critic2, with the smooth valence density summed in the whole density's basins, so they can differ from all-electron ones. The warm-ups start from neutral atoms' density, which in a charged cell draws a harmless warning from VASP's mixer (BRMIX).", "definitions": "A positive shift is to a higher binding energy. It's that between two peaks of one sample, with one Fermi level, in the limit of few defects. A defect that moves the Fermi level also moves all the peaks together, which isn't counted. A charged defect's own potential is counted, with no screening by free carriers or by a nearby defect of the other sign. The initial-state part is from the Kohn–Sham core level in the ground state, and the screening part is the rest, which is negative where the electrons screen the hole better than at the reference. The final state is the one that an SCF with a closed shell reached, and there are no satellites, widths or intensities. Few atoms lie beside a dilute defect, so a shift doesn't show that its peak could be seen. A small v is a vacancy.", "lab_check": "This method missed its lab check, whose mark was a mean miss of 25%. On 36 shifts of a host's atom with one or two known bonds changed, r²SCAN's mean miss was 0.63 eV, or 56% of the measured shifts' mean size (59% in HSE06 and 52% in PBEsol). Of the 34 that were measured at 0.3 eV or more, it gave 33 the right sign and 1 almost no shift, but it gave the smaller shift of Si–H in silicon the wrong sign. All are lines of O, C, Si, Ge or As, so no metal's line was checked, and none was measured at a lone defect in a bulk crystal. They are of the same bond at a surface, at an interface or in a film, where its strain, screening and charge differ. Our shift was too large in 13 of the 14 where our defect was charged (mostly O–H), and too small in 15 of the 22 where it was neutral. On 6 shifts between two forms of a guest, mostly in heavily doped or implanted samples, r²SCAN's mean miss was 2.55 eV (89%), with every sign right. Most of that miss is from two shifts in SiO₂ between forms of opposite charge, which it made about 2.5 times too large.", "known_error": "In our tests in r²SCAN, a cell about twice as large moved 35 shifts at 16 charged defects by a mean 0.02 eV (1.5% of their mean size) and at most 0.08, and 12 shifts at 6 neutral ones by a mean 0.04 eV (6%) and at most 0.15, at a deep defect in silicon. A cutoff of 600 eV with harder PAW files for the light elements moved 20 shifts by a mean 0.01 eV (0.7%). Like atoms' core levels in the perfect cells differ by up to 0.04 eV, and mostly by under 0.01, so a shift of under 0.1 eV means little. Searching 61 defects again, with three times the random moves, found a lower state at 7 of their 183 stable charges (4%).", "notes": ["In our test on one pair of gas molecules, the frozen core of this PAW file for Mo made the Mo 3d shift 7% larger than all-electron ΔSCF's in PySCF.", "In our tests on a few gas molecules, the frozen core of this PAW file for S made S 2p shifts about 6% larger than all-electron ΔSCF's in PySCF."], "lines": [{"line": "Mo 3d", "atom": "Mo2", "which": "the Mo whose bonds the defect changes most, or one of several such, which is on or near a site of its own, 2.3 Å from the nearest part of the defect", "neighbours_in_r²SCAN": "5 S at 2.28 to 2.40 Å", "Bader_charge_in_r²SCAN_e": 1.24, "against": "the line of Mo in the perfect crystal", "no_value": {"r²SCAN": "With the core hole, the far atoms feel about half of the usual charge or less, by a rough test of ours. So unless a filled defect level is only polarised, the valence band may have given the defect much of an electron, leaving a hole spread over the cell, whose energy this cell can't give."}}, {"line": "S 2p", "atom": "S7", "which": "the S whose bonds the defect changes most, or one of several such, which is on or near a site of its own, 2.5 Å from the nearest part of the defect", "neighbours_in_r²SCAN": "2 Mo at 2.35 to 2.36 Å", "Bader_charge_in_r²SCAN_e": -0.56, "against": "the line of S in the perfect crystal", "shift_eV": {"r²SCAN": -1.11, "HSE06": -1.13, "PBEsol": -1.08}, "agreement_between_methods": "The three methods agree on the sign. They span 0.05 eV, or 5% of their mean size.", "parts_in_r²SCAN_eV": {"initial_state": -0.79, "screening": -0.32}, "alignment_and_images_included_in_r²SCAN_eV": -0.23, "reference_sites_in_r²SCAN": [{"neighbours": "3 Mo at 2.40 Å", "Bader_charge_e": -0.62}]}, {"line": "S 2p", "atom": "S1", "which": "of the S at and around the defect, the one with the largest positive initial-state shift, which is part of the defect itself, on no site of S's own or sharing one", "neighbours_in_r²SCAN": "2 Mo at 2.28 Å", "Bader_charge_in_r²SCAN_e": -0.58, "against": "the line of S in the perfect crystal", "note": "With the hole the lowest empty level lies only 0.17 eV in r²SCAN and 0.15 eV in PBEsol above the highest filled one, at this k-point. So some charge may have fallen towards that hole, or another final state may lie close by, and this shift is less sure.", "shift_eV": {"r²SCAN": 0.06, "HSE06": 0.13, "PBEsol": -0.01}, "agreement_between_methods": "The three methods don't settle the sign, as at least one is within 0.1 eV of zero. They span 0.14 eV.", "parts_in_r²SCAN_eV": {"initial_state": 0.26, "screening": -0.2}, "alignment_and_images_included_in_r²SCAN_eV": -0.23, "reference_sites_in_r²SCAN": [{"neighbours": "3 Mo at 2.40 Å", "Bader_charge_e": -0.62}]}], "structure_in_r²SCAN": {"shape": "One S lies between the sites, with 2 Mo at 2.28 Å. A 6-fold site of Mo is empty, 1.09 Å from the S. A 3-fold site of S is empty, 1.72 Å from the S. A 3-fold site of S is empty, 1.72 Å from the S.", "largest_force_eV_per_Å": 0.03, "triplet_above_the_closed_shell_at_this_structure_and_k_point_eV": 0.33, "nearest_and_most_shifted_atoms": {"columns": "atom, x, y and z (Å from the defect's middle), Bader charge (e), and initial-state shift (eV; Mo 3d and S 2p) from its own site in the perfect crystal, or for one of the defect's own atoms from its reference", "rows": ["S1 -0.085 0.050 0.001 -0.58 +0.26", "Mo2 2.145 0.518 -0.002 +1.24 +0.24", "Mo3 0.627 -2.118 0.000 +1.24 +0.23", "S4 -2.692 -0.366 -1.559 -0.55 -0.75", "S5 -2.695 -0.368 1.561 -0.55 -0.77", "S6 -1.017 2.529 1.558 -0.55 -0.78", "S7 -1.016 2.529 -1.561 -0.56 -0.79", "S8 -1.003 -2.975 -1.538 -0.63 +0.09", "S9 -1.003 -2.976 1.538 -0.63 +0.09", "S10 2.095 2.367 -1.537 -0.63 +0.08", "S11 2.095 2.368 1.533 -0.63 +0.08", "S12 3.674 -0.315 1.575 -0.62 +0.24", "S13 3.674 -0.317 -1.577 -0.62 +0.25", "S14 2.111 -3.044 1.575 -0.62 +0.25", "S15 2.111 -3.044 -1.577 -0.62 +0.24", "Mo16 -4.209 0.514 -0.002 +1.34 +0.15"]}, "primitive_cell_Å": ["3.1690 0.0000 0.0000", "-1.5845 2.7444 0.0000", "0.0000 0.0000 12.3240"], "supercell_matrix": [[4, 0, 0], [0, -1, -1], [3, 5, 0]], "nearest_image_Å": 12.7}, "run_times": ["r²SCAN relaxation in VASP, with core levels and a triplet's single point (118 atoms): 695 s on 16 vCPUs (Intel Xeon).", "r²SCAN relaxation of the perfect cell in VASP, with core levels (120 atoms): 196 s on 16 vCPUs (AMD EPYC).", "r²SCAN single point in VASP, and its Bader charges in critic2, 2 runs (118 to 120 atoms): 137 to 308 s each on 16 vCPUs (AMD EPYC).", "r²SCAN single points without a core hole and with each, in VASP, from a semilocal warm-up, 3 runs (118 to 120 atoms): 333 to 841 s each on 16 vCPUs (AMD EPYC, Intel Xeon).", "HSE06 single point without a core hole, in VASP, from a semilocal warm-up, 2 runs (118 to 120 atoms): 685 to 1,398 s each on 16 vCPUs (AMD EPYC).", "HSE06 single point with a core hole, in VASP, from a semilocal warm-up, 3 runs (118 to 120 atoms): 725 to 1,079 s each on 16 vCPUs (AMD EPYC).", "PBEsol single points without a core hole and with each, in VASP, from a semilocal warm-up, 2 runs (118 to 120 atoms): 154 to 406 s each on 16 vCPUs (AMD EPYC).", "PBEsol single point without a core hole, in VASP, from a semilocal warm-up (120 atoms): 152 s on 16 vCPUs (AMD EPYC)."]}